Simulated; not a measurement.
{"step": "CHNH2* → CHNH* + H*", "face": "tetragonal MoSi₂(112)", "about": "Part of a network of reactions for the thermal atomic layer deposition of MoSi2 on itself. The slab was cut from the crystal at rev-vdW-DF2's lattice (a = 3.215, c = 7.867 Å), and is 8.3 Å thick, with its lowest 57% of atoms held and Si outermost. In rev-vdW-DF2 it had the lowest surface energy of 19 endings of 9 low-index faces that aren't polar, each in its smallest cell, at chemical potentials midway between those of the film's equilibria with its two neighbouring solids. In rev-vdW-DF2's tests of this slab with Cl, CO and an adatom, a finer k-mesh than the energies' moved an energy of adsorption by up to 0.02 eV (1.8%), a wider cell (where the site was the same) by 0.03 eV (2.3%), and more held layers by 0.09 eV (7.4%), where the percentages are of those energies' mean size. Its outer atoms shift off their symmetric places, in patterns that lie within 0.02 eV a cell of one another. The film is taken to be this form of the crystal, though it may grow in another, or be amorphous.", "method": "Plane-wave PAW DFT in our DFT code. rev-vdW-DF2 made the structures and vibrations, from starts that learned potentials proposed, and r²SCAN+rVV10, optB88-vdW and RPBE are single points on those structures. optB88-vdW is close kin to rev-vdW-DF2, so their agreement shows little, and RPBE has no dispersion, so it binds large fragments too weakly. A star marks what is adsorbed. Each fragment is alone in its cell on a clean face, where a film that grows is crowded and rough. Energies are electronic, with no zero-point energy unless they say so. The slab is Mo24Si60, with its lowest 48 atoms held, in a cell of 1.24 nm² by 25 Å, with a dipole correction. Its k-mesh is 2×2 shifted for structures and 3×3 for energies, which are extrapolated from a Gaussian smearing of 0.2 eV. Each energy had a search for lower electronic states. rev-vdW-DF2's also tested for a magnet, and the other methods have spin only where it found one. Wavenumbers are with the slab held still, so by the reduced mass the stretch of a bond to one of its atoms is too low, by up to about half where that atom is much the lighter. Reactants and products are each at their lowest found, and apart, from runs that aren't among those timed here. Atoms count as bonded within 1.22 times the sum of their covalent radii plus 0.1 Å, and hollows of different stacking aren't told apart.", "search": "The learned potential PET-MAD began 18 scans and 40 guesses with the bonds half made, and refined the lowest, which it also tried at 24 other places. Another learned potential climbed from 32 copies of the lowest tops. DFT tried 1 of the lowest paths, and a lower one may exist. Moves between sites and conformers are taken to be faster than the step. One calculator jumped between all these structures, which is the likely cause of any warning on its trajectory's energy.", "known_errors": ["Against 15 barriers of small molecules on Ru, Rh, Ir and NiAl, derived from measurements (three are those of functionals that match molecular beams, one of them RPBE), the mean absolute error was 0.41 eV (46% of the mean size) in rev-vdW-DF2, 0.50 (55%) in r²SCAN+rVV10, 0.35 (39%) in optB88-vdW and 0.16 (18%) in RPBE. On average rev-vdW-DF2 put the 7 from the gas 0.56 eV (77%) too low, the 5 splittings on the surface 0.29 eV (31%) too low and the 3 recombinations 0.28 eV (22%) too high. In rev-vdW-DF2, 29 differences between them of over 0.2 eV (0.87 on average) were 58% off, and 86% had the right sign. So rev-vdW-DF2 missed our pass mark (0.2 eV and 25%, with differences under 50% off and 85% right in sign). RPBE met it. Trends between faces are barely tested. No measured case had a halogen, a precursor or a large ligand, or was on Mo or a silicide.", "A random 162 steps were searched again on PET-MAD alone, about three times as hard and from another seed. In rev-vdW-DF2 its top was over 0.1 eV lower (about 14% of a typical barrier) in 24, and that much higher in 11. Only 10 of the lower ones were converged saddles that lead to the products, and those were at most 0.5 eV lower.", "As a test of the program alone, VASP made r²SCAN+rVV10 single points on the same structures for 1099 steps of smaller fragments without spin. Its barriers differed from our DFT code's by a mean 0.004 eV (0.6% of their mean size), and by at most 0.03."], "outcome": "The top is a saddle that was converged on DFT's forces, with a negative curvature along its mode. DFT relaxations from its two sides gave the structures before and after it. Those could stop at 0.05 eV/Å, so either may be a shelf and no true minimum.", "top_above_the_reactants_eV": {"rev-vdW-DF2": 0.99, "r²SCAN+rVV10": 1.02, "optB88-vdW": 1.0, "RPBE": 1.18, "range": "0.19 eV, 18% of their mean size (0.03 eV without RPBE)"}, "reaction_energy_eV": {"rev-vdW-DF2": -0.22, "r²SCAN+rVV10": -0.29, "optB88-vdW": -0.26, "RPBE": -0.15, "range": "0.14 eV, 61% of their mean size (0.07 eV without RPBE)", "signs": "agree"}, "rates": {"about": "By transition-state theory, at kT/h over the highest in free energy of the top and the two sides, with no tunnelling, diffusion or count of equivalent paths. Where two fragments meet, a constant is per site, and is to be multiplied by both coverages. The adsorbate's atoms vibrate harmonically on a rigid slab, with imaginary modes and those under 50 cm⁻¹ raised to that, which understates the entropy of what is loosely bound.", "°C": [200, 300, 400], "forward": {"rev-vdW-DF2_zero_point_change_to_the_top_eV": -0.18, "rev-vdW-DF2_prefactor_over_the_top_at_300_°C_per_s": "2.0e+12", "log10_rate_constant_per_s": {"rev-vdW-DF2": [3.6, 5.1, 6.2], "r²SCAN+rVV10": [3.3, 4.9, 6.0], "optB88-vdW": [3.5, 5.0, 6.1], "RPBE": [1.6, 3.5, 4.8], "range": [2.0, 1.6, 1.4], "range_without_RPBE": [0.3, 0.2, 0.2]}}, "backward": {"rev-vdW-DF2_zero_point_change_to_the_top_eV": -0.04, "rev-vdW-DF2_prefactor_over_the_top_at_300_°C_per_s": "3.9e+12", "log10_rate_constant_per_s": {"rev-vdW-DF2": [0.1, 2.3, 3.8], "r²SCAN+rVV10": [-0.9, 1.5, 3.2], "optB88-vdW": [-0.4, 1.8, 3.4], "RPBE": [-1.1, 1.3, 3.0], "range": [1.2, 1.0, 0.8], "range_without_RPBE": [1.0, 0.8, 0.6]}}}, "in_rev-vdW-DF2": {"apart": {"CHNH2*": "C to 2 Si", "CHNH*": "C to 1 Mo and 1 Si; N to 1 Si", "H*": "H to 1 Si"}, "along_the_path": {"before": {"eV_against_the_top_on_the_structures_mesh": -0.89, "parting_N3–H4_Å": 1.03, "bonded": "C to 1 Mo and 1 Si; N to 1 Si"}, "top": {"eV_against_the_top_on_the_structures_mesh": 0.0, "parting_N3–H4_Å": 1.5, "bonded": "C to 1 Mo and 1 Si; N to 1 Si; H to 1 Si"}, "after": {"eV_against_the_top_on_the_structures_mesh": -0.38, "parting_N3–H4_Å": 2.34, "bonded": "C to 1 Mo and 1 Si; N to 1 Si; H to 1 Si"}}, "at_the_top": {"bonds_to_the_slab_Å": {"C1–Si(s)": [1.87], "C1–Mo(s)": [2.33], "N3–Si(s)": [1.85], "H4–Si(s)": [1.79]}, "own_bonds_Å": {"C1–H2": 1.1, "C1–N3": 1.46, "N3–H5": 1.03}, "bader_charge_e": -1.54, "bader_charges_e": {"C1": -0.61, "H2": 0.04, "N3": -1.31, "H4": -0.03, "H5": 0.36}, "work_function_eV": {"clean": 4.58, "with_it": 4.18}, "d_band_centre_of_the_bonded_atoms_when_clean_eV": -0.28, "largest_move_of_a_slab_atom_Å": 0.71, "wavenumbers_cm-1": "1166i 258 379 413 523 580 660 743 918 990 1078 1131 1257 3018 3338", "structure_Å": "C1 0.00 0.00 1.01; H2 -0.17 0.76 1.77; N3 1.12 -0.90 1.26; H4 0.58 -2.08 0.51; H5 1.30 -1.16 2.24; Mo(s) 0.31 0.81 -1.16; Si(s) -1.47 -0.65 0.05; Si(s) 2.39 -0.44 0.00; Si(s) -0.44 -3.20 -0.46"}}, "doubts": ["Some of these results are doubtful; see the notes after them."], "notes_on_the_results": {"doubts": ["CHNH2* moves distant atoms of the slab by up to 0.43 Å, so its energy may include a change of the face itself."]}, "run_times": ["a search for a fragment's poses with the learned potential PET-MAD (89 atoms): 178 s on 16 vCPUs (AMD EPYC).", "a search for a step's saddles with the learned potential PET-MAD (89 atoms): 634 s on 16 vCPUs (AMD EPYC).", "rev-vdW-DF2 search for a saddle and its ends in our DFT code, with the learned potential PET-MAD choosing the steps (89 atoms): 495 s on 16 vCPUs (AMD EPYC).", "rev-vdW-DF2 relaxation of a slab in our DFT code (84 atoms): 23 s on 16 vCPUs (AMD EPYC).", "rev-vdW-DF2 single point on a slab in our DFT code, with a search for lower electronic states, 3 runs (84 to 89 atoms): 16 to 357 s each on 16 vCPUs (AMD EPYC).", "r²SCAN+rVV10 single point on a slab in our DFT code, with a search for lower electronic states, 2 runs (84 to 89 atoms): 92 to 193 s each on 16 vCPUs (AMD EPYC, Intel Xeon).", "optB88-vdW single point on a slab in our DFT code, with a search for lower electronic states, 2 runs (84 to 89 atoms): 29 to 64 s each on 16 vCPUs (AMD EPYC).", "RPBE single point on a slab in our DFT code, with a search for lower electronic states, 2 runs (84 to 89 atoms): 41 to 49 s each on 16 vCPUs (AMD EPYC).", "searches for saddles and their ends with a learned potential, and not DFT (89 atoms): 15 s on one shared H100.", "rev-vdW-DF2 force constants of an adsorbate by finite differences in our DFT code (89 atoms): 489 s on 16 vCPUs (AMD EPYC)."]}